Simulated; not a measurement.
{"formula": "Sr2LuWO6", "space_group": "C2/m", "property": "magnetic ground state among collinear orders", "method": {"name": "r²SCAN+U (U = 3 eV on W)", "program": "dft", "known_error": "On oxides and halides with a U in our tests, it told rightly whether a magnet has a net moment or is an antiferromagnet in 158 of 184, missed measured ordered moments by 0.3 μB on average, and gave an order to 10 of 11 that really have none. Its competing phases and elements may have used any of our builds. Put on one zero, their energies agreed within 0.13 meV per atom in nine of ten, but about one magnetic run in fifty ended in another state."}, "notes": ["The moments are spins alone, and a site's is that within a sphere whose radius is about 0.4 of its atom's shortest bond. That holds only a third to three quarters of a 4d or 5d ion's spin.", "The values with spin–orbit coupling rest on a further run, with no atom moved and the spins started along c. All the others leave it out.", "The gap in r²SCAN+U may be too narrow, but a U on Mo or W can also open a gap in a crystal that is really a metal.", "The magnetic orders were compared without spin–orbit coupling, which is strong on W, and can change which is lowest.", "A U can give moments to a compound with one d electron that really has none, as it does the metal SrVO₃, and VO₂, whose ions really pair."], "caution": "Some of these results are doubtful; see the notes after them.", "values": {"magnetic_order": "antiferromagnetic", "kind_of_order_is_decided_in_this_method": true, "net_moment_μB_per_formula_unit": 0.0, "site_moments_μB": {"W": [0.42, -0.42]}, "with_spin_orbit": {"sizes_of_spin_moments_μB": {"W": 0.41}}, "without_it_on_the_same_k_points": {"sizes_of_spin_moments_μB": {"W": 0.42}}, "list_of_orders": [{"order": "the ground state's order (spins opposed in half of the W–W pairs at 5.75 Å, half at 5.77 Å and all at 5.85 Å)", "energy_meV_per_magnetic_atom": -15.8}, {"order": "spins opposed in half of the W–W pairs at 5.75 Å, half at 5.77 Å and none at 5.85 Å", "energy_meV_per_magnetic_atom": -10.4}, {"order": "spins opposed in none of the W–W pairs at 5.75 Å, all at 5.77 Å and all at 5.85 Å", "energy_meV_per_magnetic_atom": -6.5}, {"order": "spins opposed in all of the W–W pairs at 5.75 Å, none at 5.77 Å and all at 5.85 Å", "energy_meV_per_magnetic_atom": -6.0}, {"order": "parallel spins", "energy_meV_per_magnetic_atom": 0}]}, "structure": {"cell": {"a": 9.905, "b": 5.827, "c": 5.848, "beta": 125.82}, "sites": [["Sr", "4i", 0.2484, 0, 0.7349], ["Lu", "2a", 0, 0, 0], ["W", "2d", 0, 0.5, 0.5], ["O", "4i", 0.2686, 0, 0.1885], ["O", "8j", 0.0449, 0.2587, 0.3054]], "relaxed_in": "r²SCAN+U (U = 3 eV on W)", "starting_structure": "a calculated one, made by putting other elements into a structure from the Materials Project or the Crystallography Open Database and relaxing it with the learned potential PET-OMat"}, "ground_state": {"method": "r²SCAN+U", "program": "dft", "energy_above_hull_meV_per_atom": 2}, "notes_on_the_results": {"notes": ["By their coarse meshes of k-points, the list's energies can be several meV off.", "The lowest calculated mixture of competing phases rests on the fitted energy of W, with which that metal's compounds are usually off by 0.1 eV for each of its atoms, and seldom by over 0.3. Alloys and other metal-rich compounds of W are left out in r²SCAN+U, and one of them might lower the mixture.", "Spins are opposed in half of the W–W pairs at 5.75 Å and in half at 5.77 Å. The spins form alternating (1 1 −1) layers, 4.1 Å apart.", "This is the lowest state found from seven collinear starts. The list's distances and energies, per W, are from rougher runs with fewer k-points, on the structure relaxed from parallel spins. With the full k-points, and relaxed only where that promised a gain, this state lies 15.8 meV per W below parallel spins. Relaxing this order promised next to no gain, so its structure is the one to which the parallel start relaxed. The list leaves out further states, from +0.8 up.", "The electrons with a U may settle in several states, and this is the lowest that a search found in this cell. A run that starts from free atoms' orbitals, with high parallel spins, ends instead in another insulating state. That lies 3 meV per atom above the lowest state that a search of the orbitals finds, with both on a starting guess that a learned potential had relaxed and DFT hadn't."]}}